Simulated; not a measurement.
{"formula": "Am3O4Br", "space_group": "Cmcm", "property": "relaxed structure and formation energy", "method": {"name": "r²SCAN", "program": "dft", "known_error": "On compounds of Pa to Cm in our tests, with or without rVV10, it missed over 50 measured formation enthalpies by 0.07 to 0.08 eV per atom and 147 volumes by 2.2% on average."}, "notes": ["DFT took every step of the relaxation. No distortion of lower symmetry was looked for, except any that an order of spins or orbitals brings, so the crystal may be unstable against one.", "The values with spin–orbit coupling rest on a further run, with no atom moved and the spins started along c. All the others leave it out. With Pa to Cm we haven't tested the coupling's effect on the formation energy against measurement, and it can differ much between functionals and between programs.", "The hull is built from a list of measured and predicted phases of these elements, in the same method. Most of those were relaxed by a learned potential and then loosely by DFT, which in a few left the potential's cell as it was.", "In our tests the cohesive energies of Th to Cm missed by up to 1 eV per atom.", "The density takes Am's mass number as 243.", "A label such as Am1 counts that element's sites, in the structure's order.", "Our list of phases has no other structure of this formula, so none was compared.", "Nearly all the compounds of Am from which the hull is built are copies of like elements' compounds, so a missing competing phase is likelier than usual.", "A partly filled 5f shell has several states in r²SCAN, and a calculation can end in one that is up to 0.1 eV per atom above the lowest, with another gap and another ranking of the magnetic orders. In our tests against measurement, r²SCAN bound trivalent americium too weakly, by about 0.8 eV for each Am atom, and tetravalent by 0.4. So it can make americium divalent where it really isn't.", "The moments on americium are the spins alone, without the orbital moment. In trivalent americium, the usual kind, the orbital moment cancels the spin, so americium may really have no moment.", "Americium has no stable isotope, so this crystal is radioactive.", "Its two gaps alone don't show whether spin–orbit coupling has inverted the bands.", "With spin–orbit coupling a gap in r²SCAN is usually too narrow, unless the bands are inverted, so it needn't be nearer the real one than the gap without.", "r²SCAN can choose the wrong magnetic order, or give one to a crystal that really has none."], "values": {"formation_energy_eV_per_atom": -3.048, "energy_above_hull_meV_per_atom": 0, "cohesive_energy_eV_per_atom": 5.49, "band_gap_eV": 0.33, "gap_is_direct": false, "least_direct_gap_eV": 0.45, "density_g_per_cm3": 9.6, "volume_Å3_per_atom": 18.88, "magnetic_order": "ferromagnetic", "kind_of_order_is_decided_in_this_method": true, "net_moment_μB_per_formula_unit": 18.0, "formation_energy_with_spin_orbit_eV_per_atom": -3.097, "band_gap_with_spin_orbit_eV": 0.08, "dimensions_of_bonding": 3, "is_polar": false, "nearest_neighbours_Å": {"Am–O": 2.23, "Am–Br": 3.2}, "neighbours": {"Am1": "5 O (2 at 2.26 and 3 at 2.33 Å)", "Am2": "5 O at 2.23 to 2.39 Å and 2 Br at 3.20 Å", "O1": "3 Am (2 at 2.23 and 1 at 2.33 Å)", "O2": "4 Am (2 at 2.26 and 2 at 2.39 Å)", "O3": "4 Am (1 at 2.32, 1 at 2.33 and 2 at 2.38 Å)", "Br": "4 Am at 3.20 Å"}, "shortest_distances_of_other_pairs_Å": {"Am–Am": 3.6}, "lowest_mixture_of_other_formulas": [{"formula": "Am2O3", "space_group": "Ia-3", "share_of_atoms": 0.625, "formation_energy_eV_per_atom": -3.215}, {"formula": "AmOBr", "space_group": "P4/nmm", "share_of_atoms": 0.375, "formation_energy_eV_per_atom": -2.761}], "energy_above_that_mixture_meV_per_atom": -3}, "structure": {"cell": {"a": 4.213, "b": 12.106, "c": 11.848}, "sites": [["Am", "4c", 0, 0.3729, 0.25], ["Am", "8f", 0, 0.3258, 0.5983], ["O", "4c", 0, 0.5651, 0.25], ["O", "4c", 0, 0.8046, 0.25], ["O", "8f", 0, 0.2645, 0.087], ["Br", "4a", 0, 0, 0]], "relaxed_in": "r²SCAN", "before_relaxation": {"source": "a guess, made by putting other elements into another crystal's structure, with its cell estimated from like compounds, by learned potentials and a fit to DFT's volumes", "space_group": "Cmcm", "cell": {"a": 4.194, "b": 12.137, "c": 12.009}, "sites": [["Am", "4c", 0, 0.3784, 0.25], ["Am", "8f", 0, 0.318, 0.6024], ["O", "4c", 0, 0.5629, 0.25], ["O", "4c", 0, 0.8034, 0.25], ["O", "8f", 0, 0.2677, 0.0898], ["Br", "4a", 0, 0, 0]]}}, "notes_on_the_results": {"notes": ["Through its 5 O, Am1 shares edges with 4 Am, and corners with 6 Am (Am–O–Am 126 to 137°). Through its 5 O and 2 Br, Am2 shares edges with 8 Am, and corners with 4 Am.", "The formation energy is relative to distorted double hcp Am (antiferromagnetic in r²SCAN, unlike the real metal), O₂ molecules and solid Br₂.", "The relaxed crystal is itself among the listed phases, one built by analogy with a form of Y₃O₄Br.", "The band gap is indirect, from the zone-boundary point k = (0.5, 0.5, 0) to Γ. Both edges of the gap belong to the majority spin. The least direct gap within one spin lies at Γ. r²SCAN puts the filled 5f levels of americium too high and the empty ones too low, so the real gap may be much wider than r²SCAN's, as it was by 1.5 to 2 eV in our tests of three dioxides. Here k is in the reciprocal axes of the conventional cell."]}, "run_times": {"relaxation_and_ground_state": ["r²SCAN single point, 6 runs (16 atoms, spin-polarised): from 53 s to 1.8 min (both of those: 48 k-points, light settings) on 4 vCPUs (Intel Xeon), summing to 7.5 min.", "r²SCAN single point, 13 runs (spin-polarised): from 18 s (32 atoms, 24 k-points, light settings) to 75 s (32 atoms, 90 k-points) on 16 vCPUs, summing to 7.7 min.", "r²SCAN relaxation, 2 runs (spin-polarised): 1.8 min (16 atoms, 80 k-points, 7 steps) and 2.3 min (32 atoms, 32 k-points, 5 steps) on 16 vCPUs (AMD EPYC).", "r²SCAN single point with band energies, 3 runs (16 atoms, spin-polarised): from 22 s (48 k-points, bands at 13 k-points) to 79 s (180 k-points, bands at 100 k-points) on 16 vCPUs (AMD EPYC), summing to 2.6 min.", "r²SCAN+SOC single point with band energies, 2 runs (16 atoms, 48 k-points): 2.1 min (bands at 13 k-points) and 9.7 min (with a search for the band edges over many further k-points) on 16 vCPUs (AMD EPYC).", "Together these used 7.5 vCPU-hours."]}}